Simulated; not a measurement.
{"series": "Hf0.5Zr0.5O2 with n La on cation sites, n Ga on cation sites and n anion vacancies, in a cell of 32 formula units, stress-free", "what_changes": "the number n", "about": "These values are gathered from the members' own records, and the series may have further members that aren't given here. A pair of members is compared in the methods that have both. The methods disagree on it if two put it in opposite orders, each by more than any stated margin, and it's otherwise too close to tell if one is within that margin. Signs are counted likewise. A percentage is null where the mean size is within the margin. Agreement between methods doesn't show that they're right.", "quantities": [{"quantity": "the monoclinic (P2₁/c) phase's energy over the polar phase's, in meV per formula unit", "methods_and_checks": ["DFT, from structures that the learned potential PET-MAD proposed. Each semilocal functional has its own relaxations, and any other method is a single point on those of r²SCAN+rVV10. The nearest checks against measurements follow, for r²SCAN+rVV10. The tetragonal phase's energy over the monoclinic's at 0 K, against the heats of that change in hot HfO2 and ZrO2: 28% too high on 2 values (mark 30%); the change is 98% off. This missed our marks. Whether the dopants with which one lab found a high remanent polarisation (Y, La, Sr, Ba, Nd, Sm and Er) favour polar over monoclinic HfO2, at 6.25%, more than those with a low one (Al, Ga, In, Mg, Co and Ni): 42 of 42 pairs go the right way. This met our marks. The order within either group wasn't tested. Which way HfO2's phases move with more Y, Sr, Ba, Mg or Ce, against experiment: 5 of 6 go the right way. This met our marks. The wrong one is Mg's."], "members": [{"member": "n = 0 (Hf16Zr16O64)", "r²SCAN+rVV10": -38.9, "r²SCAN": -55.7, "PBEsol": -56.4, "LDA": -44.2, "HSE06": -65.6}, {"member": "n = 1 (Hf15Zr15LaGaO63)", "r²SCAN+rVV10": -19.0, "r²SCAN": -36.6, "PBEsol": -36.1, "LDA": -22.5, "HSE06": -48.9}, {"member": "n = 2 (Hf14Zr14La2Ga2O62)", "r²SCAN": -29.3, "PBEsol": -28.7, "LDA": -16.2, "HSE06": -42.0}]}, {"quantity": "the tetragonal (P4₂/nmc) phase's energy over the polar phase's, in meV per formula unit", "methods_and_checks": ["DFT, from structures that the learned potential PET-MAD proposed. Each semilocal functional has its own relaxations, and any other method is a single point on those of r²SCAN+rVV10. The nearest checks against measurements follow, for r²SCAN+rVV10. The tetragonal phase's energy over the monoclinic's at 0 K, against the heats of that change in hot HfO2 and ZrO2: 28% too high on 2 values (mark 30%); the change is 98% off. This missed our marks. Whether the dopants with which one lab found a high remanent polarisation (Y, La, Sr, Ba, Nd, Sm and Er) favour polar over monoclinic HfO2, at 6.25%, more than those with a low one (Al, Ga, In, Mg, Co and Ni): 42 of 42 pairs go the right way. This met our marks. The order within either group wasn't tested. Which way HfO2's phases move with more Y, Sr, Ba, Mg or Ce, against experiment: 5 of 6 go the right way. This met our marks. The wrong one is Mg's."], "members": [{"member": "n = 0 (Hf16Zr16O64)", "r²SCAN+rVV10": 53.9, "r²SCAN": 56.4, "PBEsol": 50.5, "LDA": 39.2, "HSE06": 54.2}, {"member": "n = 1 (Hf15Zr15LaGaO63)", "r²SCAN+rVV10": 13.2, "r²SCAN": 12.6, "PBEsol": 9.0, "LDA": -1.3, "HSE06": 6.3}, {"member": "n = 2 (Hf14Zr14La2Ga2O62)", "r²SCAN": -21.3, "PBEsol": -23.5, "LDA": -31.8, "HSE06": -26.5}]}, {"quantity": "the polar phase's gap, in eV", "methods_and_checks": ["DFT, from structures that the learned potential PET-MAD proposed. Each semilocal functional has its own relaxations, and any other method is a single point on those of r²SCAN+rVV10. The gap counts a defect's level. The nearest checks against measurements follow. The HSE06 gap, against a film of Hf0.5Zr0.5O2: 6% too high on 1 value (mark 10%). This met our marks."], "members": [{"member": "n = 0 (Hf16Zr16O64)", "r²SCAN+rVV10": 4.58, "r²SCAN": 4.58, "PBEsol": 4.03, "LDA": 4.05, "HSE06": 5.72}, {"member": "n = 1 (Hf15Zr15LaGaO63)", "r²SCAN+rVV10": 4.01, "r²SCAN": 4.02, "PBEsol": 3.52, "LDA": 3.52, "HSE06": 5.1}, {"member": "n = 2 (Hf14Zr14La2Ga2O62)", "r²SCAN+rVV10": 3.92, "r²SCAN": 3.95, "PBEsol": 3.45, "LDA": 3.45, "HSE06": 4.99}], "agreement": {"margin": 0.03, "all methods": {"on_each_member's_sign": {"agree": 3, "disagree": 0}, "on_each_pair's_order": {"agree": 3, "disagree": 0}}, "r²SCAN against r²SCAN+rVV10": {"on_each_member's_sign": {"agree": 3, "disagree": 0}, "on_each_pair's_order": {"agree": 3, "disagree": 0}, "mean_difference": 0.0133, "mean_absolute_difference_as_percent_of_the_mean_size": 0.3, "mean_absolute_difference_in_changes_between_members_as_percent_of_their_mean_size": 4.5}, "PBEsol against r²SCAN+rVV10": {"on_each_member's_sign": {"agree": 3, "disagree": 0}, "on_each_pair's_order": {"agree": 3, "disagree": 0}, "mean_difference": -0.503, "mean_absolute_difference_as_percent_of_the_mean_size": 12.1, "mean_absolute_difference_in_changes_between_members_as_percent_of_their_mean_size": 12.1}, "LDA against r²SCAN+rVV10": {"on_each_member's_sign": {"agree": 3, "disagree": 0}, "on_each_pair's_order": {"agree": 3, "disagree": 0}, "mean_difference": -0.497, "mean_absolute_difference_as_percent_of_the_mean_size": 11.9, "mean_absolute_difference_in_changes_between_members_as_percent_of_their_mean_size": 9.1}, "HSE06 against r²SCAN+rVV10": {"on_each_member's_sign": {"agree": 3, "disagree": 0}, "on_each_pair's_order": {"agree": 3, "disagree": 0}, "mean_difference": 1.1, "mean_absolute_difference_as_percent_of_the_mean_size": 26.4, "mean_absolute_difference_in_changes_between_members_as_percent_of_their_mean_size": 10.6}}}, {"quantity": "the barrier to uniform reversal by the tetragonal structure, in meV per formula unit", "methods_and_checks": ["DFT, from structures that the learned potential PET-MAD proposed. Each semilocal functional has its own relaxations, and any other method is a single point on those of r²SCAN+rVV10. A barrier is its top over the starting state, so it leaves out the larger climb from any lower structure on the way. Barriers have no measured values. The nearest checks against measurements follow, for r²SCAN+rVV10. The steepest slope of a uniform reversal's energy against its polarisation, on the route where it's least, against the coercive fields along c of (111) HfO2 films with Ce, Y or Zr: 7.7 times as large on 5 values (mark 50%). This missed our marks. Films switch by nuclei and moving walls."], "members": [{"member": "n = 0 (Hf16Zr16O64)", "r²SCAN+rVV10": 62.2, "r²SCAN": 61.1, "PBEsol": 59.2, "LDA": 56.9, "HSE06": 59.4}, {"member": "n = 1 (Hf15Zr15LaGaO63)", "r²SCAN+rVV10": 49.1, "r²SCAN": 43.8, "PBEsol": 44.2, "LDA": 50.1, "HSE06": 39.7}, {"member": "n = 2 (Hf14Zr14La2Ga2O62)", "note": "No value, as the reversed state relaxed to a structure nearer to the tetragonal phase."}], "agreement": {"margin": 2.0, "all methods": {"on_each_member's_sign": {"agree": 2, "disagree": 0}, "on_each_pair's_order": {"agree": 1, "disagree": 0}}, "r²SCAN against r²SCAN+rVV10": {"on_each_member's_sign": {"agree": 2, "disagree": 0}, "on_each_pair's_order": {"agree": 1, "disagree": 0}, "mean_difference": -3.2, "mean_absolute_difference_as_percent_of_the_mean_size": 5.8, "mean_absolute_difference_in_changes_between_members_as_percent_of_their_mean_size": 32.1}, "PBEsol against r²SCAN+rVV10": {"on_each_member's_sign": {"agree": 2, "disagree": 0}, "on_each_pair's_order": {"agree": 1, "disagree": 0}, "mean_difference": -3.95, "mean_absolute_difference_as_percent_of_the_mean_size": 7.1, "mean_absolute_difference_in_changes_between_members_as_percent_of_their_mean_size": 14.5}, "LDA against r²SCAN+rVV10": {"on_each_member's_sign": {"agree": 2, "disagree": 0}, "on_each_pair's_order": {"agree": 1, "disagree": 0}, "mean_difference": -2.15, "mean_absolute_difference_as_percent_of_the_mean_size": 5.7, "mean_absolute_difference_in_changes_between_members_as_percent_of_their_mean_size": 48.1}, "HSE06 against r²SCAN+rVV10": {"on_each_member's_sign": {"agree": 2, "disagree": 0}, "on_each_pair's_order": {"agree": 1, "disagree": 0}, "mean_difference": -6.1, "mean_absolute_difference_as_percent_of_the_mean_size": 11.0, "mean_absolute_difference_in_changes_between_members_as_percent_of_their_mean_size": 50.4}}}, {"quantity": "the barrier to uniform reversal across the cation planes, in meV per formula unit", "methods_and_checks": ["DFT, from structures that the learned potential PET-MAD proposed. Each semilocal functional has its own relaxations, and any other method is a single point on those of r²SCAN+rVV10. A barrier is its top over the starting state, so it leaves out the larger climb from any lower structure on the way. Barriers have no measured values. The nearest checks against measurements follow, for r²SCAN+rVV10. The steepest slope of a uniform reversal's energy against its polarisation, on the route where it's least, against the coercive fields along c of (111) HfO2 films with Ce, Y or Zr: 7.7 times as large on 5 values (mark 50%). This missed our marks. Films switch by nuclei and moving walls."], "members": [{"member": "n = 0 (Hf16Zr16O64)", "r²SCAN+rVV10": 148.2, "r²SCAN": 161.8, "PBEsol": 152.4, "LDA": 148.3, "HSE06": 181.5}, {"member": "n = 1 (Hf15Zr15LaGaO63)", "r²SCAN+rVV10": 138.4, "r²SCAN": 149.2, "PBEsol": 139.5, "LDA": 137.1, "HSE06": 164.5}, {"member": "n = 2 (Hf14Zr14La2Ga2O62)", "note": "No value, as the reversed state relaxed to a structure nearer to the tetragonal phase."}], "agreement": {"margin": 2.0, "all methods": {"on_each_member's_sign": {"agree": 2, "disagree": 0}, "on_each_pair's_order": {"agree": 1, "disagree": 0}}, "r²SCAN against r²SCAN+rVV10": {"on_each_member's_sign": {"agree": 2, "disagree": 0}, "on_each_pair's_order": {"agree": 1, "disagree": 0}, "mean_difference": 12.2, "mean_absolute_difference_as_percent_of_the_mean_size": 8.5, "mean_absolute_difference_in_changes_between_members_as_percent_of_their_mean_size": 28.6}, "PBEsol against r²SCAN+rVV10": {"on_each_member's_sign": {"agree": 2, "disagree": 0}, "on_each_pair's_order": {"agree": 1, "disagree": 0}, "mean_difference": 2.65, "mean_absolute_difference_as_percent_of_the_mean_size": 1.8, "mean_absolute_difference_in_changes_between_members_as_percent_of_their_mean_size": 31.6}, "LDA against r²SCAN+rVV10": {"on_each_member's_sign": {"agree": 2, "disagree": 0}, "on_each_pair's_order": {"agree": 1, "disagree": 0}, "mean_difference": -0.6, "mean_absolute_difference_as_percent_of_the_mean_size": 0.5, "mean_absolute_difference_in_changes_between_members_as_percent_of_their_mean_size": 14.3}, "HSE06 against r²SCAN+rVV10": {"on_each_member's_sign": {"agree": 2, "disagree": 0}, "on_each_pair's_order": {"agree": 1, "disagree": 0}, "mean_difference": 29.7, "mean_absolute_difference_as_percent_of_the_mean_size": 20.7, "mean_absolute_difference_in_changes_between_members_as_percent_of_their_mean_size": 73.5}}}, {"quantity": "the barrier on the lowest free path found, in meV per formula unit", "methods_and_checks": ["DFT, from structures that the learned potential PET-MAD proposed. Each semilocal functional has its own relaxations, and any other method is a single point on those of r²SCAN+rVV10. A barrier is its top over the starting state, so it leaves out the larger climb from any lower structure on the way. On a free path the rows of atoms needn't reverse in step, so its barrier depends on the cell's size. The main method is r²SCAN+rVV10. The other methods have only the saddle that is highest in the main one. Barriers have no measured values. The nearest checks against measurements follow, for r²SCAN+rVV10. The steepest slope of a uniform reversal's energy against its polarisation, on the route where it's least, against the coercive fields along c of (111) HfO2 films with Ce, Y or Zr: 7.7 times as large on 5 values (mark 50%). This missed our marks. Films switch by nuclei and moving walls."], "members": [{"member": "n = 0 (Hf16Zr16O64)", "r²SCAN+rVV10": 56.8, "r²SCAN": 61.4, "PBEsol": 56.3, "LDA": 55.9}, {"member": "n = 1 (Hf15Zr15LaGaO63)", "note": "Its own record lists a doubt. On the free path HSE06 has only a point at the r²SCAN+rVV10 top, and is much lower there. Its own top may lie elsewhere on that path and be higher. r²SCAN+rVV10 found no saddle near the free path's top, which was only relaxed across PET-MAD's path, and wasn't relaxed in other functionals. The free path's top lies at 0.96 eV a cell in PET-MAD and 1.04 in r²SCAN+rVV10, where an atom has moved 0.86 Å from the path. So the search is a poor guide here, and it wasn't tested that this saddle still joins the two states.", "r²SCAN+rVV10": 32.5, "HSE06": 21.6}, {"member": "n = 2 (Hf14Zr14La2Ga2O62)", "note": "Not every route had a reversed state to search towards. Its own record lists a doubt. In PET-MAD the free path passes through a structure 12 meV per formula unit below both polar states. The barrier that is given counts from the start, and the climb out of that structure is larger. The structure found as the free path's top lies no higher than an end of its path in HSE06 (5.3 meV per formula unit), so it's no top there, and isn't given as a barrier.", "r²SCAN+rVV10": 10.1, "r²SCAN": 7.3, "PBEsol": 11.6, "LDA": 13.6}]}, {"quantity": "the polarisation that reverses by the tetragonal structure, in μC/cm²", "methods_and_checks": ["DFT, from structures that the learned potential PET-MAD proposed. Each semilocal functional has its own relaxations, and any other method is a single point on those of r²SCAN+rVV10. The nearest checks against measurements follow, for r²SCAN+rVV10. The polarisation by the tetragonal route, against spontaneous ones inferred from Y-doped HfO2 films: 12% off on 3 values (mark 20%). This met our marks. That polarisation, against √3 times the remanent one of (111) HfO2 films with Ce, Y or Zr: 2.1 times as large on 5 values (mark 20%); the changes are 46% off; 2 of 2 go the right way. This missed our marks. A remanent value counts only the part of a film that is polar and switches."], "members": [{"member": "n = 0 (Hf16Zr16O64)", "r²SCAN+rVV10": 53.8, "r²SCAN": 52.0, "PBEsol": 54.5, "LDA": 56.7}, {"member": "n = 1 (Hf15Zr15LaGaO63)", "r²SCAN+rVV10": 48.0, "r²SCAN": 45.8, "PBEsol": 48.3, "LDA": 50.5}, {"member": "n = 2 (Hf14Zr14La2Ga2O62)", "note": "No value, as the reversed state relaxed to a structure nearer to the tetragonal phase."}], "agreement": {"margin": 0.3, "all methods": {"on_each_member's_sign": {"agree": 2, "disagree": 0}, "on_each_pair's_order": {"agree": 1, "disagree": 0}}, "r²SCAN against r²SCAN+rVV10": {"on_each_member's_sign": {"agree": 2, "disagree": 0}, "on_each_pair's_order": {"agree": 1, "disagree": 0}, "mean_difference": -2.0, "mean_absolute_difference_as_percent_of_the_mean_size": 3.9, "mean_absolute_difference_in_changes_between_members_as_percent_of_their_mean_size": 6.9}, "PBEsol against r²SCAN+rVV10": {"on_each_member's_sign": {"agree": 2, "disagree": 0}, "on_each_pair's_order": {"agree": 1, "disagree": 0}, "mean_difference": 0.5, "mean_absolute_difference_as_percent_of_the_mean_size": 1.0, "mean_absolute_difference_in_changes_between_members_as_percent_of_their_mean_size": 6.9}, "LDA against r²SCAN+rVV10": {"on_each_member's_sign": {"agree": 2, "disagree": 0}, "on_each_pair's_order": {"agree": 1, "disagree": 0}, "mean_difference": 2.7, "mean_absolute_difference_as_percent_of_the_mean_size": 5.3, "mean_absolute_difference_in_changes_between_members_as_percent_of_their_mean_size": 6.9}}}, {"quantity": "the polarisation that reverses across the cation planes, in μC/cm²", "methods_and_checks": ["DFT, from structures that the learned potential PET-MAD proposed. Each semilocal functional has its own relaxations, and any other method is a single point on those of r²SCAN+rVV10. The nearest checks against measurements follow, for r²SCAN+rVV10. The polarisation by the tetragonal route, against spontaneous ones inferred from Y-doped HfO2 films: 12% off on 3 values (mark 20%). This met our marks. That polarisation, against √3 times the remanent one of (111) HfO2 films with Ce, Y or Zr: 2.1 times as large on 5 values (mark 20%); the changes are 46% off; 2 of 2 go the right way. This missed our marks. A remanent value counts only the part of a film that is polar and switches."], "members": [{"member": "n = 0 (Hf16Zr16O64)", "r²SCAN+rVV10": 67.3, "r²SCAN": 68.5, "PBEsol": 67.0, "LDA": 66.7}, {"member": "n = 1 (Hf15Zr15LaGaO63)", "r²SCAN+rVV10": 66.8, "r²SCAN": 68.4, "PBEsol": 67.0, "LDA": 66.7}, {"member": "n = 2 (Hf14Zr14La2Ga2O62)", "note": "No value, as the reversed state relaxed to a structure nearer to the tetragonal phase."}], "agreement": {"margin": 0.3, "all methods": {"on_each_member's_sign": {"agree": 2, "disagree": 0}, "on_each_pair's_order": {"agree": 0, "disagree": 0, "too_close_to_tell": 1}}, "r²SCAN against r²SCAN+rVV10": {"on_each_member's_sign": {"agree": 2, "disagree": 0}, "on_each_pair's_order": {"agree": 0, "disagree": 0, "too_close_to_tell": 1}, "mean_difference": 1.4, "mean_absolute_difference_as_percent_of_the_mean_size": 2.1, "mean_absolute_difference_in_changes_between_members_as_percent_of_their_mean_size": 80.0}, "PBEsol against r²SCAN+rVV10": {"on_each_member's_sign": {"agree": 2, "disagree": 0}, "on_each_pair's_order": {"agree": 0, "disagree": 0, "too_close_to_tell": 1}, "mean_difference": -0.05, "mean_absolute_difference_as_percent_of_the_mean_size": 0.4, "mean_absolute_difference_in_changes_between_members_as_percent_of_their_mean_size": 100.0}, "LDA against r²SCAN+rVV10": {"on_each_member's_sign": {"agree": 2, "disagree": 0}, "on_each_pair's_order": {"agree": 0, "disagree": 0, "too_close_to_tell": 1}, "mean_difference": -0.35, "mean_absolute_difference_as_percent_of_the_mean_size": 0.5, "mean_absolute_difference_in_changes_between_members_as_percent_of_their_mean_size": 100.0}}}]}